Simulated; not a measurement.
{"formula": "Ba4O3F", "space_group": "Pm-3m", "property": "electric field gradients and quadrupole couplings", "method": {"name": "r²SCAN", "program": "dft", "known_error": "In our tests on 74 crystals, 83 quadrupole couplings of various elements lay typically 10% from the measured ones, and within 25% four times in five, though small ones can be far off."}, "notes": ["The gradients are for atoms at rest. Vzz is the tensor's principal value of largest size. A coupling is the size of eQVzz/h, for the isotope's tabulated quadrupole moment Q (Stone, IAEA, INDC(NDS)-0833, 2021). A site's number counts its element's sites in the structure's order."], "values": {"sites": {"Ba1": {"Vzz_1e21_V_per_m2": 0.0}, "Ba2": {"Vzz_1e21_V_per_m2": 17.7, "asymmetry": 0.0, "isotope": "137Ba", "quadrupole_coupling_size_MHz": 101, "highest_NQR_line_MHz": 50.6}, "O": {"Vzz_1e21_V_per_m2": -0.89, "asymmetry": 0.0, "Vzz_axis": "along ⟨100⟩ (towards a neighbouring Ba)", "isotope": "17O", "quadrupole_coupling_size_MHz": 0.548, "highest_NQR_line_MHz": 0.164}, "F": {"Vzz_1e21_V_per_m2": 0.0}}}, "structure": {"cell": {"a": 5.528}, "sites": [["Ba", "1a", 0, 0, 0], ["Ba", "3c", 0, 0.5, 0.5], ["O", "3d", 0.5, 0, 0], ["F", "1b", 0.5, 0.5, 0.5]], "relaxed_in": "r²SCAN", "starting_structure": "a calculated one from the Alexandria database"}, "ground_state": {"method": "r²SCAN", "program": "dft", "energy_above_hull_meV_per_atom": 85, "magnetic_order": "none"}, "notes_on_the_results": {"notes": ["Among the atoms of O, Vzz lies along 3 different directions.", "By Löwdin's projections, O's p orbital along the axis of Vzz holds 1.67 electrons, and the two across it 1.65 each on average. These counts move charge from anions to cations, so they compare only between sites with like neighbours, and to about 0.03 electron. In our tests an imbalance of under 0.2 electron followed the gradient poorly.", "At Ba2, a coarser mesh of k-points may change the gradient by up to a quarter, or by 0.04 × 10²¹ V/m² where it is small."]}, "run_times": {"this_property": ["r²SCAN single point with electric field gradients, 2 runs (8 atoms): 10 s (1,024 k-points) and 17 s (2,916 k-points) on 4 vCPUs (AMD EPYC).", "r²SCAN single point (8 atoms, 9×9×9 k-mesh): 10 s on 4 vCPUs (AMD EPYC).", "Together these used 2.5 vCPU-minutes."]}}